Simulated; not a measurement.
{"defect": "interstitial O", "place": "2.3 Å into the amorphous Al₂O₃ from interface 1, amorphous In₃GaZn₂O₈ under amorphous Al₂O₃", "stack": "amorphous Al₂O₃ on amorphous In₃GaZn₂O₈", "series": ["interstitial O in a stack of amorphous Al₂O₃ on amorphous In₃GaZn₂O₈, by its depth at interface 1, amorphous In₃GaZn₂O₈ under amorphous Al₂O₃"], "model": "The clean cell has 270 atoms and is 11.0 × 11.0 Å in the plane. It repeats 15 Å of amorphous In₃GaZn₂O₈ and 12 Å of amorphous Al₂O₃, with no vacuum. The periodic stack has 15 Å of amorphous In₃GaZn₂O₈ and 12 Å of amorphous Al₂O₃, with two abrupt interfaces and no hydrogen. Both glasses were melted and quenched together, with walls to keep their cations from mixing, on the learned potential NEP89, and then annealed on the learned potential PET-MAD, while a restraint kept the layers from polarising along the normal. This one was chosen from 8 that r²SCAN relaxed, by their energies, gaps, built-in fields and odd coordinations. It was quenched as InGaZnO₄, and In then replaced half of the Ga, evenly in depth and on the sites with more neighbours. r²SCAN aged it by keeping whichever of 882 local disturbances lowered it, and relaxed its atoms and its period at a fixed area. The glass rearranged on that replacement, with atoms moving by up to 2.1 Å, so a site may have other neighbours than in the InGaZnO₄ stack. It is one model of many possible local structures.", "method": "Plane-wave PAW DFT in our DFT code, with waves that fade out about a cutoff of 510 eV and end at 561, the one k-point (¼, ¼, ¼) and 0.01 eV of Gaussian smearing. The meta-GGA r²SCAN and the screened hybrid HSE06 each relaxed all the atoms, at a fixed lattice. The learned potential PET-MAD, which knows no charge, relaxed 76 starts near this site and proposed 23 forms. Rough neutral single points, and then the relaxed states' orbitals, suggested which charges could be stable with the Fermi level between about -0.1 and 3.9 eV on HSE06's scale below. No charge past ±4 was tried, nor past ±2 in a cell that differs from the clean one only by an O atom or an added H. r²SCAN relaxed the likeliest forms, and some that were built by rule, with the charge +2, +1, 0, −1 or −2. In each charge that it held, it also relaxed any new form among the lowest two that another learned potential found from those forms and 32 or more distortions. That search had two rounds, whose starts and forms are counted together, repeats included. The second had more and other distortions, and handed up to twice as many forms to r²SCAN. In the end, in the model of the images, one Gaussian and its dipole were replaced, unless that gave a lower energy, by three Gaussian charges of either sign, at the defect's centre and 4 Å above and below it, which add up to its own and are fitted to the far atoms' potential. The forms were then ranked again. HSE06 relaxed the lowest of them and further starts, with the charge +2, +1, 0, −1 or −2. Each charge's lowest state was then solved again, in every functional, with a free spin and a search for lower electronic states. A charge counts only if it stays at the defect. Its periodic images are removed by this study's own solution of Komsa and Pasquarello's model, with a Gaussian charge and a fitted dipole between layers of calculated permittivity, lined up at the far atoms. As a check, HSE06 relaxed each state again in a cell of twice the area, without that search. A layer's band edges are calculated apart, in the same functional on a k-mesh, and lined up by the potential at its inner atoms. They are the bulk material's, and lack a thin layer's confinement, though a monolayer's are those of the lone sheet. A crystal's have r²SCAN's shift from spin–orbit coupling, which nothing else has, and a glass's lie in the tails of its bands. No energy has vibrations or temperature.", "known_errors": "Against 10 measured levels of dangling bonds at Si and SiC under SiO₂, HSE06 was 0.58 eV off on average (28% of the gap). That failed our check, as it did no better between like cases than predicting no change. On Si its +1/0 levels were on average 0.31 eV too low (28%), and its 0/−1 levels 0.13 eV too high (12%). On SiC those of a C adatom over a second-layer C, which may not be the measured centre, were 2.01 eV too high (62%). Against 46 measured levels of main-group defects in bulk crystals, placed in the middle of such stacks' channels, HSE06 gave a value for 43, and was 0.13 eV off on average (7% of the gap). That missed our marks, but beat predicting no change between like cases. Against 24 measured levels of transition metals placed likewise, HSE06 was 0.18 eV off on average (13% of the gap). That passed our check. Against 9 measured levels in insulators, which are less surely assigned, HSE06 gave a value for 7, and was 0.54 eV off on average (8% of the insulator's calculated gap), mostly too low. That missed our marks, but beat predicting no change between like cases. Against 36 measured valence offsets at insulators, HSE06 was 0.73 eV off on average (36% of their size), mostly too low. That missed our marks, but beat predicting no change between like cases. HSE06's isotropic hyperfine couplings were a median of 22% from 9 measured ones. That missed our marks, but beat predicting no change between like cases. A 4×4 k-mesh moved r²SCAN's formation energies of seven defects by up to 0.03 eV (about 1%) in a stack on Si that is 12 Å wide, and a Si vacancy's by 0.18 eV (about 5%) in one of 11 Å. The search for forms had one round unless the method says two, and it can miss a lower one, above all in a glass. After one round, a harder search put some charge over 0.1 eV lower in r²SCAN in 18 of 70 random defects, by 0.55 eV on average (19% of those formation energies) and up to 1.3. After two, a third round did so in 8 of 50 others, by 0.47 eV on average (23% of those formation energies) and up to 1.0. A state with fewer than two unpaired electrons had our DFT code's light search for lower electronic states, and its standard one lowered none of 180 such states. In 139 defects, VASP's r²SCAN levels on the same structures differed by 0.02 eV on average (0.8% of the first layer's HSE06 gap).", "notes": ["In charge 0 and −1 the atoms ended in different forms in HSE06 and r²SCAN, so part of their difference is one of structure.", "In HSE06's charge 0 the added atom has displaced one of the stack's own, which leaves O133 as the interstitial. The place given is that one's, but the near atoms are centred on the added atom.", "In a cell of twice the area, charge +2 relaxed to other bonds, which is part of its change there.", "The defect may have further levels in its own layer's wider gap, since a charge whose orbital lies in the bands of amorphous In₃GaZn₂O₈ can't be kept on it here.", "A level within about 1 eV of an edge of amorphous Al₂O₃ may be that of a carrier which the glass traps by itself, beside the defect.", "In charge +2 it lies 0.8 Å into the amorphous In₃GaZn₂O₈ from interface 1, amorphous In₃GaZn₂O₈ under amorphous Al₂O₃.", "In charge +1 it lies 0.8 Å into the amorphous In₃GaZn₂O₈ from interface 1, amorphous In₃GaZn₂O₈ under amorphous Al₂O₃.", "In charge −1 it lies 0.4 Å into the amorphous In₃GaZn₂O₈ from interface 1, amorphous In₃GaZn₂O₈ under amorphous Al₂O₃.", "In charge −2 it lies 0.2 Å into the amorphous In₃GaZn₂O₈ from interface 1, amorphous In₃GaZn₂O₈ under amorphous Al₂O₃.", "In HSE06 the valence band of amorphous Al₂O₃ reaches into the gap of amorphous In₃GaZn₂O₈, to 0.17 eV, so a level or a Fermi level under that lies in that band.", "In the cell of twice the area, the stack rearranged far from the defect in charge −2, so that gives no check."], "conventions": "Edges, levels and orbitals count from each functional's own valence edge of amorphous In₃GaZn₂O₈, where that layer comes nearest to the defect. A formation energy has the Fermi level there, and exchanges atoms with O₂ molecules. Atoms keep their numbers in the clean stack. The near atoms' places count from the defect's centre, with z across the layers. Each is at its periodic image nearest that, so a bond may cross the cell's edge. An IAO charge is an atom's charge in our DFT code's intrinsic atomic orbitals. A distortion includes any shift of whole layers against each other, which so small a cell can exaggerate.", "band_edges_eV": {"HSE06": {"amorphous In₃GaZn₂O₈": {"valence": 0.0, "conduction": 2.26}, "amorphous Al₂O₃": {"valence": 0.17, "conduction": 5.61}}, "HISS": {"amorphous In₃GaZn₂O₈": {"valence": 0.0, "conduction": 3.19}, "amorphous Al₂O₃": {"valence": 0.09, "conduction": 6.59}}, "TASK": {"amorphous In₃GaZn₂O₈": {"valence": 0.0, "conduction": 2.07}, "amorphous Al₂O₃": {"valence": 0.06, "conduction": 6.17}}, "r²SCAN": {"amorphous In₃GaZn₂O₈": {"valence": 0.0, "conduction": 1.18}, "amorphous Al₂O₃": {"valence": 0.16, "conduction": 4.53}}}, "lowest held charges as the Fermi level rises through the gap of amorphous In₃GaZn₂O₈": {"HSE06": ["+2", "+1", "0", "−2"], "HISS": ["+2", "+1", "0", "−1", "−2"], "TASK": ["+1", "0", "−1", "−2"], "r²SCAN": ["+1", "0", "−1", "−2"]}, "charge_transition_levels": [{"charges": "+2/+1", "eV": {"HSE06": 0.5, "HISS": 0.72, "TASK": -0.44, "r²SCAN": -0.39}, "against amorphous In₃GaZn₂O₈": {"in the gap": ["HSE06", "HISS"], "under the valence edge": ["TASK", "r²SCAN"]}, "in_HSE06": {"both_charges_can_be_the_lowest": true, "mass_weighted_distortion_angstrom_root_u": 18.4, "note": "The two charges differ in their bonds, so the distortion and any relaxation energy include that rebonding, which may have a barrier.", "from the edges of amorphous In₃GaZn₂O₈, eV": {"over_valence": 0.5, "under_conduction": 1.76}, "from the edges of amorphous Al₂O₃, eV": {"over_valence": 0.32, "under_conduction": 5.11}, "eV in a cell of twice the area": 0.51}}, {"charges": "+1/0", "eV": {"HSE06": 1.07, "HISS": 1.53, "TASK": 0.11, "r²SCAN": 0.15}, "against amorphous In₃GaZn₂O₈": {"in the gap": ["HSE06", "HISS", "TASK", "r²SCAN"]}, "in_HSE06": {"both_charges_can_be_the_lowest": true, "mass_weighted_distortion_angstrom_root_u": 16.2, "note": "The two charges differ in their bonds, so the distortion and any relaxation energy include that rebonding, which may have a barrier.", "from the edges of amorphous In₃GaZn₂O₈, eV": {"over_valence": 1.07, "under_conduction": 1.19}, "from the edges of amorphous Al₂O₃, eV": {"over_valence": 0.89, "under_conduction": 4.54}, "at the fixed atoms of charge +1": {"vertical_level_eV": 3.03, "relaxation_energy_eV": 1.96}, "eV in a cell of twice the area": 1.04}}, {"charges": "0/−1", "eV": {"HSE06": 2.03, "HISS": 2.37, "TASK": 0.54, "r²SCAN": 0.82}, "against amorphous In₃GaZn₂O₈": {"in the gap": ["HSE06", "HISS", "TASK", "r²SCAN"]}, "in_HSE06": {"both_charges_can_be_the_lowest": false, "mass_weighted_distortion_angstrom_root_u": 17.6, "note": "The two charges differ in their bonds, so the distortion and any relaxation energy include that rebonding, which may have a barrier.", "from the edges of amorphous In₃GaZn₂O₈, eV": {"over_valence": 2.03, "under_conduction": 0.24}, "from the edges of amorphous Al₂O₃, eV": {"over_valence": 1.85, "under_conduction": 3.59}, "eV in a cell of twice the area": 2.05}}, {"charges": "0/−2", "eV": {"HSE06": 1.89, "HISS": 2.37, "TASK": 0.63, "r²SCAN": 0.91}, "against amorphous In₃GaZn₂O₈": {"in the gap": ["HSE06", "HISS", "TASK", "r²SCAN"]}, "in_HSE06": {"both_charges_can_be_the_lowest": true, "note": "The two charges differ in their bonds, so the distortion and any relaxation energy include that rebonding, which may have a barrier.", "from the edges of amorphous In₃GaZn₂O₈, eV": {"over_valence": 1.89, "under_conduction": 0.37}, "from the edges of amorphous Al₂O₃, eV": {"over_valence": 1.72, "under_conduction": 3.72}}}, {"charges": "−1/−2", "eV": {"HSE06": 1.75, "TASK": 0.72, "r²SCAN": 1.01}, "against amorphous In₃GaZn₂O₈": {"in the gap": ["HSE06", "HISS", "TASK", "r²SCAN"]}, "in_HSE06": {"both_charges_can_be_the_lowest": false, "note": "The two charges differ in their bonds, so the distortion and any relaxation energy include that rebonding, which may have a barrier.", "from the edges of amorphous In₃GaZn₂O₈, eV": {"over_valence": 1.75, "under_conduction": 0.51}, "from the edges of amorphous Al₂O₃, eV": {"over_valence": 1.58, "under_conduction": 3.86}, "at the fixed atoms of charge −2": {"vertical_level_eV": 0.44, "relaxation_energy_eV": 1.31}}}], "U = E(q+1) + E(q−1) − 2E(q), in eV, by q": {"+1": {"HSE06": 0.57, "HISS": 0.81, "TASK": 0.55, "r²SCAN": 0.54}, "0": {"HSE06": 0.96, "HISS": 0.84, "TASK": 0.43, "r²SCAN": 0.67}, "−1": {"HSE06": -0.27, "HISS": 0.02, "TASK": 0.18, "r²SCAN": 0.19}}, "charge_states": [{"charge": "+2", "formation_energy_eV": {"HSE06": -0.07, "HISS": -0.85, "r²SCAN": 1.58}, "in_HSE06": {"net_spin_moment_mu_B": 0, "atoms": [{"atom": "O271", "bonds_angstrom": {"O83": 1.415, "O253": 1.426}, "bond_angles_degrees": [102.7], "iao_charge": 0.01}, {"atom": "Ga8", "bonds_angstrom": {"O117": 1.854, "O130": 1.893, "O204": 1.914, "O253": 1.937, "O218": 2.072}, "iao_charge": 1.06, "iao_charge_in_the_clean_stack": 1.11}, {"atom": "O83", "bonds_angstrom": {"O271": 1.415, "Al168": 2.095, "In12": 2.131}, "bond_angles_degrees": [92.3, 100.1, 114.4], "iao_charge": -0.4, "iao_charge_in_the_clean_stack": -0.83}, {"atom": "In31", "bonds_angstrom": {"O112": 1.993, "O130": 2.015, "O70": 2.057, "O206": 2.102}, "bond_angles_degrees": [85.6, 103.8, 105.9, 113.4, 121.3, 127.1], "iao_charge": 1.23, "iao_charge_in_the_clean_stack": 1.25}, {"atom": "O117", "bonds_angstrom": {"Ga8": 1.854, "Ga7": 2.097, "In25": 2.358, "In39": 2.404}, "bond_angles_degrees": [95.3, 96.3, 97.0, 97.0, 127.1, 151.0], "iao_charge": -0.79, "iao_charge_in_the_clean_stack": -0.82}, {"atom": "In40", "bonds_angstrom": {"O105": 2.094, "O78": 2.13, "O103": 2.163, "O246": 2.182, "O90": 2.189}, "iao_charge": 1.27, "iao_charge_in_the_clean_stack": 1.28}, {"atom": "O130", "bonds_angstrom": {"Ga8": 1.893, "Al149": 1.918, "In31": 2.015}, "bond_angles_degrees": [98.4, 108.7, 123.6], "iao_charge": -0.81, "iao_charge_in_the_clean_stack": -0.88}, {"atom": "Zn53", "bonds_angstrom": {"O218": 1.869, "O81": 1.887, "O129": 1.962}, "bond_angles_degrees": [97.1, 116.8, 142.7], "iao_charge": 1.52, "iao_charge_in_the_clean_stack": 1.53}], "new_bonds_angstrom": {"Ga7–O117": 2.1, "Ga8–O130": 1.89, "Ga8–O218": 2.07, "Ga18–O129": 2.09, "In39–O117": 2.4, "Zn59–O138": 2.22, "O82–Al149": 1.92, "O83–O271": 1.41, "O253–O271": 1.43}, "broken_bonds_angstrom": {"Ga8–O83": 2.78, "In31–O117": 3.61, "In40–O130": 2.57, "Zn53–O253": 2.39, "O82–Al171": 2.81, "O82–Al176": 3.15}, "largest_move_of_a_host_atom_angstrom": {"within 5 Å": 1.14, "beyond": 0.9}, "included_correction_for_periodic_images_eV": 0.42, "near_atoms_angstrom": {"O83": [0.17, 0.0, -0.28], "O271": [1.07, 0.98, -0.77], "Al168": [0.52, -0.58, 1.7], "In12": [1.09, -1.76, -1.05], "O253": [0.56, 1.26, -2.07], "O61": [0.54, 1.1, 2.19], "O259": [1.68, -1.69, 1.0], "O204": [-1.11, 2.36, -0.03], "O119": [-0.85, -2.48, -0.85], "O133": [-1.03, -1.37, 2.29], "Ga8": [-1.29, 1.77, -1.84], "Al172": [-0.34, 2.51, 1.65], "O225": [-2.88, -0.96, 0.43], "O117": [-2.66, 0.53, -1.63], "Ga7": [-2.45, -1.53, -1.34], "In25": [-3.21, 1.09, 0.59], "O229": [-2.12, 2.07, 2.22], "Zn53": [0.03, 0.33, -4.21], "O218": [-1.42, 1.47, -3.89], "Al149": [-1.48, 4.15, -0.22], "O130": [-1.72, 3.61, -2.04], "O246": [1.35, 3.95, -1.71], "O129": [1.79, 1.17, -4.43], "In39": [-3.23, 0.37, -3.96], "O81": [0.48, -1.36, -4.93], "O105": [-0.83, -5.31, -0.86], "O78": [0.31, 3.75, -4.13], "O90": [-0.85, -4.12, -4.03], "In31": [-3.47, 3.76, -3.03], "In40": [0.03, 5.34, -2.75], "O70": [-4.48, 2.08, -3.67], "O103": [1.8, -4.76, -3.59], "O206": [-2.9, 3.99, -5.04], "O112": [-4.6, 5.0, -1.95]}}, "change of HSE06's formation energy in a cell of twice the area, eV": 0.0, "higher_forms_without_the_electronic_search": {"r²SCAN": [{"eV_higher": 0.25, "net_spin_moment_mu_B": 0, "new_bonds_angstrom": {"Ga8–O130": 2.05, "Ga8–O271": 2.06, "In12–O271": 2.18, "O83–O271": 1.35}, "broken_bonds_angstrom": {"Ga8–O83": 2.73, "In12–O83": 2.87, "Ga18–O129": 2.66}}, {"eV_higher": 0.5, "net_spin_moment_mu_B": 0, "new_bonds_angstrom": {"Ga7–O117": 2.0, "Ga8–O130": 1.89, "O82–Al149": 1.98, "O83–O271": 1.25, "O115–Al182": 2.15, "O134–Al171": 2.08}, "broken_bonds_angstrom": {"Ga8–O83": 2.73, "In31–O117": 3.74, "In40–O130": 2.66, "O82–Al171": 2.35, "O82–Al176": 2.82, "O83–Al168": 2.87}}, {"eV_higher": 0.69, "net_spin_moment_mu_B": 0, "new_bonds_angstrom": {"Ga7–O117": 2.04, "Ga8–O130": 1.96, "Ga11–O264": 2.13, "In12–O253": 2.11, "In25–O204": 2.44, "In39–O117": 2.33, "Zn44–O104": 2.12, "Zn59–O138": 2.28, "O82–Al149": 1.88, "O83–O271": 1.23}, "broken_bonds_angstrom": {"Ga8–O83": 3.29, "In12–O83": 3.16, "Ga18–O253": 3.21, "In31–O117": 3.52, "In40–O130": 2.55, "Zn44–O264": 2.61, "O82–Al171": 2.91, "O82–Al176": 3.21, "O83–Al168": 3.43}}]}}, {"charge": "+1", "formation_energy_eV": {"HSE06": 0.43, "HISS": -0.13, "r²SCAN": 1.2}, "in_HSE06": {"net_spin_moment_mu_B": 1, "atoms": [{"atom": "O271", "bonds_angstrom": {"O83": 1.292, "Ga8": 2.166, "In12": 2.202}, "bond_angles_degrees": [103.7, 108.3, 147.8], "iao_charge": -0.19}, {"atom": "O83", "bonds_angstrom": {"O271": 1.292, "Al168": 1.931}, "bond_angles_degrees": [120.4], "iao_charge": -0.15, "iao_charge_in_the_clean_stack": -0.83}, {"atom": "Ga8", "bonds_angstrom": {"O253": 1.808, "O117": 1.835, "O204": 1.888, "O130": 2.014, "O271": 2.166}, "iao_charge": 1.09, "iao_charge_in_the_clean_stack": 1.11}, {"atom": "In12", "bonds_angstrom": {"O74": 2.049, "O119": 2.096, "O259": 2.1, "O268": 2.114, "O271": 2.202}, "iao_charge": 1.25, "iao_charge_in_the_clean_stack": 1.26}], "new_bonds_angstrom": {"Ga8–O130": 2.01, "In12–O271": 2.2, "O83–O271": 1.29}, "broken_bonds_angstrom": {"Ga8–O83": 2.77, "In12–O83": 2.88}, "largest_move_of_a_host_atom_angstrom": {"within 5 Å": 0.84, "beyond": 0.25}, "hirshfeld_spins": {"O83": 0.49, "O271": 0.41}, "hyperfine_couplings_MHz": [{"atom": "O83", "isotope": "O-17", "isotropic": -52.3, "principal_values": [-245.0, 42.4, 45.5]}, {"atom": "O271", "isotope": "O-17", "isotropic": -45.7, "principal_values": [-200.2, 28.8, 34.3]}, {"atom": "O61", "isotope": "O-17", "isotropic": -7.6, "principal_values": [-18.1, -2.3, -2.2]}, {"atom": "O253", "isotope": "O-17", "isotropic": -6.4, "principal_values": [-13.4, -3.1, -2.8]}], "localised_orbitals": [{"eV": 2.35, "spin": "down", "filling": 0.0, "share_on_the_near_atoms": 0.97, "largest_shares": {"O83": 0.47, "O271": 0.39}}], "included_correction_for_periodic_images_eV": 0.08, "near_atoms_angstrom": {"O83": [-0.64, 0.07, 0.38], "O271": [-0.14, 0.07, -0.81], "Al168": [0.41, -0.59, 1.87], "In12": [1.1, -1.73, -1.06], "O259": [1.51, -1.64, 1.0], "O61": [0.62, 1.1, 2.25], "Ga8": [-0.81, 1.97, -1.63], "O119": [-0.82, -2.55, -0.82], "O204": [-0.54, 2.86, 0.01], "O133": [-1.17, -1.35, 2.41], "O253": [0.74, 1.57, -2.47], "Al172": [-0.23, 2.58, 1.76], "O225": [-3.01, -1.07, 0.22], "O117": [-2.55, 1.41, -1.48], "In25": [-3.24, 1.08, 0.53], "Ga7": [-2.53, -2.01, -1.33], "O229": [-2.05, 2.05, 2.01], "O74": [2.36, -1.54, -2.66], "O268": [2.05, -3.57, -0.64], "O130": [-1.53, 3.77, -2.16]}}, "change of HSE06's formation energy in a cell of twice the area, eV": 0.01, "higher_forms_without_the_electronic_search": {"r²SCAN": [{"eV_higher": 0.37, "net_spin_moment_mu_B": 1, "new_bonds_angstrom": {"Ga8–O130": 2.01, "In12–O271": 2.16, "O83–O271": 1.32, "Al168–O271": 1.9}, "broken_bonds_angstrom": {"In12–O83": 3.0, "O83–Al168": 2.78}}, {"eV_higher": 0.48, "net_spin_moment_mu_B": 1, "new_bonds_angstrom": {"O253–O271": 1.42}}]}}, {"charge": "0", "formation_energy_eV": {"HSE06": 1.49, "HISS": 1.4, "r²SCAN": 1.35}, "in_HSE06": {"net_spin_moment_mu_B": 0, "atoms": [{"atom": "O271", "bonds_angstrom": {"Al168": 1.814, "Ga8": 1.85, "In12": 2.085}, "bond_angles_degrees": [96.0, 118.5, 140.0], "iao_charge": -0.83}, {"atom": "Ga8", "bonds_angstrom": {"O253": 1.806, "O204": 1.837, "O117": 1.838, "O271": 1.85}, "bond_angles_degrees": [97.9, 100.2, 106.7, 109.6, 118.1, 123.5], "iao_charge": 1.11, "iao_charge_in_the_clean_stack": 1.11}, {"atom": "O83", "bonds_angstrom": {"O133": 1.44, "Al186": 1.841, "Al168": 1.845}, "bond_angles_degrees": [104.5, 106.8, 118.4], "iao_charge": -0.46, "iao_charge_in_the_clean_stack": -0.83}, {"atom": "In12", "bonds_angstrom": {"O74": 2.077, "O271": 2.085, "O119": 2.128, "O268": 2.156, "O259": 2.176}, "iao_charge": 1.26, "iao_charge_in_the_clean_stack": 1.26}, {"atom": "O133", "bonds_angstrom": {"O83": 1.44, "Al146": 1.76}, "bond_angles_degrees": [101.2], "iao_charge": -0.46, "iao_charge_in_the_clean_stack": -0.89}, {"atom": "Al168", "bonds_angstrom": {"O61": 1.726, "O259": 1.752, "O271": 1.814, "O83": 1.845, "O250": 2.101}, "iao_charge": 1.32, "iao_charge_in_the_clean_stack": 1.31}, {"atom": "Al186", "bonds_angstrom": {"O66": 1.751, "O200": 1.804, "O83": 1.841, "O213": 1.846, "O250": 1.921}, "iao_charge": 1.35, "iao_charge_in_the_clean_stack": 1.33}], "new_bonds_angstrom": {"Ga8–O271": 1.85, "In12–O271": 2.08, "O83–O133": 1.44, "O83–Al186": 1.84, "Al168–O271": 1.81}, "broken_bonds_angstrom": {"Ga8–O83": 4.39, "In12–O83": 3.82, "O133–Al168": 2.83, "O133–Al186": 2.65}, "largest_move_of_a_host_atom_angstrom": {"within 5 Å": 2.87, "beyond": 0.26}, "included_correction_for_periodic_images_eV": 0.0, "near_atoms_angstrom": {"O271": [0.0, 0.0, 0.0], "Al168": [0.62, -0.39, 1.66], "Ga8": [-0.55, 1.46, -1.0], "In12": [0.98, -1.57, -0.97], "O259": [1.72, -1.62, 1.08], "O61": [0.68, 1.21, 2.31], "O253": [0.67, 1.32, -2.33], "O83": [-0.81, -1.31, 2.4], "O119": [-0.9, -2.57, -0.87], "O204": [-0.46, 2.92, 0.1], "O117": [-2.36, 1.37, -1.28], "O133": [-2.13, -0.75, 2.26], "Al172": [-0.19, 2.67, 1.87], "In25": [-3.24, 1.01, 0.61], "O225": [-3.32, -1.17, -0.04], "O229": [-2.01, 2.11, 2.03], "Ga7": [-2.62, -2.16, -1.44], "O74": [2.21, -1.48, -2.64], "O250": [1.27, -0.69, 3.63], "Al146": [-2.98, -2.07, 1.47], "O268": [1.91, -3.48, -0.66], "Al186": [-0.44, -1.36, 4.2], "O200": [-0.57, 0.27, 4.97], "O66": [0.01, -3.0, 4.61], "O213": [-2.13, -1.88, 4.73]}}, "change of HSE06's formation energy in a cell of twice the area, eV": -0.02, "higher_forms_without_the_electronic_search": {"HSE06": [{"eV_higher": 0.08, "net_spin_moment_mu_B": 0, "new_bonds_angstrom": {"Ga8–O271": 1.87, "In12–O253": 2.23, "Ga18–O271": 1.94, "O253–O271": 1.46}, "broken_bonds_angstrom": {"Ga18–O253": 3.01}}], "r²SCAN": [{"eV_higher": 0.04, "net_spin_moment_mu_B": 0, "new_bonds_angstrom": {"Ga8–O271": 1.85, "In12–O271": 2.09, "O83–O133": 1.48, "O83–Al186": 1.85, "Al168–O271": 1.81}, "broken_bonds_angstrom": {"Ga8–O83": 4.38, "In12–O83": 3.83, "O133–Al168": 2.85, "O133–Al186": 2.65}}, {"eV_higher": 0.09, "net_spin_moment_mu_B": 0, "new_bonds_angstrom": {"Ga7–O83": 2.14, "Ga8–O271": 1.93, "O83–O271": 1.51, "O105–Al153": 1.94, "Al168–O271": 1.94, "Al170–O222": 2.22}, "broken_bonds_angstrom": {"In40–O105": 3.25, "O83–Al168": 3.14, "O97–Al187": 2.49, "Al165–O222": 2.76}}, {"eV_higher": 0.32, "net_spin_moment_mu_B": 0, "new_bonds_angstrom": {"Ga8–O130": 2.19, "Ga8–O271": 1.94, "In12–O271": 2.1, "O83–O271": 1.46}, "broken_bonds_angstrom": {"Ga8–O83": 2.71, "In12–O83": 2.8, "Ga18–O129": 2.76}}, {"eV_higher": 0.45, "net_spin_moment_mu_B": 0, "new_bonds_angstrom": {"Ga8–O130": 2.18, "In12–O271": 2.08, "O83–O271": 1.45, "Al168–O271": 1.86}, "broken_bonds_angstrom": {"In12–O83": 2.91, "O83–Al168": 2.88}}, {"eV_higher": 0.59, "net_spin_moment_mu_B": 0, "new_bonds_angstrom": {"In12–O271": 2.16, "O83–O271": 1.54, "Al168–O271": 2.07}}, {"eV_higher": 0.64, "net_spin_moment_mu_B": 0, "new_bonds_angstrom": {"O61–O271": 1.51, "Al164–O271": 2.21, "Al168–O271": 1.94}}, {"eV_higher": 0.69, "net_spin_moment_mu_B": 2, "new_bonds_angstrom": {"In12–O271": 2.15, "Zn44–O271": 2.08, "O122–Al146": 1.91, "Al178–O271": 1.77}, "broken_bonds_angstrom": {"O122–Al178": 3.53}}, {"eV_higher": 1.01, "net_spin_moment_mu_B": 0, "new_bonds_angstrom": {"Ga8–O130": 2.09, "Ga8–O271": 1.9, "O83–O271": 1.44, "Al170–O222": 2.23, "Al172–O271": 1.92}, "broken_bonds_angstrom": {"Ga8–O83": 2.75, "Al165–O222": 2.65}}]}}, {"charge": "−1", "formation_energy_eV": {"HSE06": 3.52, "HISS": 3.77}, "in_HSE06": {"net_spin_moment_mu_B": 1, "atoms": [{"atom": "O271", "bonds_angstrom": {"Zn44": 1.992, "In12": 2.107}, "bond_angles_degrees": [98.4], "iao_charge": -0.58}, {"atom": "In12", "bonds_angstrom": {"O74": 2.085, "O271": 2.107, "O83": 2.133, "O119": 2.148, "O268": 2.162}, "iao_charge": 1.24, "iao_charge_in_the_clean_stack": 1.26}, {"atom": "O259", "bonds_angstrom": {"Al147": 1.793, "Al168": 1.814, "Al180": 1.953}, "bond_angles_degrees": [89.7, 103.9, 150.3], "iao_charge": -0.89, "iao_charge_in_the_clean_stack": -0.9}, {"atom": "Zn44", "bonds_angstrom": {"O138": 1.913, "O193": 1.923, "O271": 1.992, "O264": 2.097}, "bond_angles_degrees": [84.0, 87.7, 88.9, 92.7, 126.5, 149.5], "iao_charge": 1.53, "iao_charge_in_the_clean_stack": 1.52}, {"atom": "O74", "bonds_angstrom": {"In12": 2.085, "In3": 2.123, "In10": 2.133}, "bond_angles_degrees": [96.4, 114.9, 147.7], "iao_charge": -0.9, "iao_charge_in_the_clean_stack": -0.92}, {"atom": "O97", "bonds_angstrom": {"Al170": 1.797, "Al165": 1.82, "In9": 2.163}, "bond_angles_degrees": [107.8, 112.1, 128.5], "iao_charge": -0.88, "iao_charge_in_the_clean_stack": -0.86}, {"atom": "Al187", "bonds_angstrom": {"O92": 1.776, "O99": 1.777, "O251": 1.805, "O249": 1.913}, "bond_angles_degrees": [93.1, 93.5, 103.8, 114.8, 115.4, 125.4], "iao_charge": 1.33, "iao_charge_in_the_clean_stack": 1.33}, {"atom": "Al147", "bonds_angstrom": {"O250": 1.704, "O230": 1.742, "O262": 1.744, "O259": 1.793}, "bond_angles_degrees": [94.4, 97.5, 103.8, 110.0, 114.6, 130.3], "iao_charge": 1.34, "iao_charge_in_the_clean_stack": 1.34}], "new_bonds_angstrom": {"In12–O271": 2.11, "Zn44–O271": 1.99, "Al147–O259": 1.79}, "broken_bonds_angstrom": {"In12–O259": 2.55, "Zn44–O74": 2.43, "O97–Al187": 2.45, "Al147–O233": 3.02, "Al150–O236": 2.83, "Al159–O249": 2.43, "Al168–O250": 2.5}, "largest_move_of_a_host_atom_angstrom": {"within 5 Å": 0.83, "beyond": 0.59}, "hirshfeld_spins": {"O271": 0.86}, "hyperfine_couplings_MHz": [{"atom": "O271", "isotope": "O-17", "isotropic": -43.5, "principal_values": [-314.8, 90.8, 93.4]}, {"atom": "In12", "isotope": "In-115", "isotropic": -166.0, "principal_values": [-172.6, -164.4, -161.0]}, {"atom": "O259", "isotope": "O-17", "isotropic": -25.7, "principal_values": [-46.8, -15.2, -15.1]}, {"atom": "O193", "isotope": "O-17", "isotropic": -16.5, "principal_values": [-29.0, -10.3, -10.2]}], "localised_orbitals": [{"eV": 0.2, "spin": "down", "filling": 1.0, "share_on_the_near_atoms": 0.64, "largest_shares": {"O271": 0.28, "O193": 0.1, "Zn44": 0.06, "O83": 0.06}}, {"eV": 3.56, "spin": "down", "filling": 0.0, "share_on_the_near_atoms": 0.88, "largest_shares": {"O271": 0.72}}], "included_correction_for_periodic_images_eV": 0.09, "near_atoms_angstrom": {"O83": [-0.33, -0.1, -0.11], "Al168": [0.19, -0.44, 1.52], "Ga8": [-0.62, 1.46, -1.07], "In12": [0.98, -1.44, -1.14], "O271": [2.43, -0.1, -0.39], "O61": [0.59, 1.08, 2.26], "O259": [1.55, -1.64, 1.35], "O253": [0.65, 1.25, -2.34], "O119": [-0.8, -2.62, -0.96], "O204": [-0.48, 2.87, 0.11], "O133": [-1.18, -1.28, 2.35], "O117": [-2.44, 1.41, -1.37], "O225": [-2.98, -1.1, 0.18], "Al172": [-0.2, 2.61, 1.88], "In25": [-3.28, 1.04, 0.55], "Ga7": [-2.51, -2.04, -1.36], "O229": [-2.04, 2.07, 2.04], "O268": [1.9, -3.33, -0.64], "O74": [2.14, -1.62, -2.86], "O250": [1.21, -0.73, 3.79], "Al147": [2.42, -1.54, 2.91], "Al180": [-3.48, 1.13], "Zn44": [3.94, -0.61, -1.58], "O193": [3.99, 1.26, -1.99], "O262": [4.09, -1.12, 2.63], "O230": [2.46, -3.26, 3.15], "In3": [3.0, -3.5, -2.36], "O264": [5.24, -0.4, 0.05], "O138": [4.65, -2.37, -1.82], "In10": [2.56, -0.94, -4.84], "O251": [-4.27, 2.27, 8.11], "Al165": [-3.6, 4.11, 8.39], "O99": [-2.6, 0.26, 9.92], "Al187": [-4.03, 1.25, 9.58], "O249": [-5.34, -0.03, 9.03], "O97": [-3.06, 3.45, 10.0], "Al170": [-1.33, 3.81, 10.32], "O92": [-4.96, 1.75, 11.01], "In9": [-4.1, 3.49, 11.89]}}, "change of HSE06's formation energy in a cell of twice the area, eV": 0.0, "higher_forms_without_the_electronic_search": {"r²SCAN": [{"eV_higher": 0.11, "net_spin_moment_mu_B": 1, "new_bonds_angstrom": {"In12–O271": 2.11, "Zn44–O271": 1.97, "Al147–O259": 1.79}, "broken_bonds_angstrom": {"In12–O259": 2.6, "O97–Al187": 2.44, "Al147–O233": 3.02, "Al150–O236": 2.88, "Al159–O249": 2.45, "Al168–O250": 2.53}}, {"eV_higher": 0.29, "net_spin_moment_mu_B": 1, "new_bonds_angstrom": {"In12–O271": 2.16, "Zn44–O271": 2.01, "O122–Al146": 1.91, "O134–Al171": 2.07, "Al178–O259": 1.99, "Al178–O271": 1.81}, "broken_bonds_angstrom": {"Zn44–O264": 2.49, "O98–Al154": 2.41, "O122–Al178": 4.01, "O134–Al179": 2.4}}, {"eV_higher": 0.75, "net_spin_moment_mu_B": 1, "new_bonds_angstrom": {"Al168–O271": 1.96, "Al178–O271": 1.93}, "broken_bonds_angstrom": {"O97–Al187": 2.46, "Al165–O222": 2.69}}, {"eV_higher": 1.43, "net_spin_moment_mu_B": 1, "new_bonds_angstrom": {"Al164–O271": 1.93, "Al168–O271": 1.88}}]}}, {"charge": "−2", "formation_energy_eV": {"HSE06": 5.28, "HISS": 6.15}, "in_HSE06": {"net_spin_moment_mu_B": 0, "atoms": [{"atom": "O271", "bonds_angstrom": {"Al178": 1.722, "Zn44": 1.938, "In12": 2.063}, "bond_angles_degrees": [99.2, 107.9, 145.6], "iao_charge": -1.03}, {"atom": "Zn44", "bonds_angstrom": {"O193": 1.911, "O138": 1.935, "O271": 1.938, "O74": 2.171}, "bond_angles_degrees": [86.4, 87.8, 94.1, 108.9, 118.4, 147.2], "iao_charge": 1.53, "iao_charge_in_the_clean_stack": 1.52}, {"atom": "O264", "bonds_angstrom": {"Al178": 1.768, "In14": 2.126, "In25": 2.448}, "bond_angles_degrees": [106.8, 109.5, 132.0], "iao_charge": -0.91, "iao_charge_in_the_clean_stack": -1.0}, {"atom": "O122", "bonds_angstrom": {"Al183": 1.752, "Al146": 1.88, "In25": 2.176}, "bond_angles_degrees": [94.4, 111.0, 152.9], "iao_charge": -0.89, "iao_charge_in_the_clean_stack": -0.89}, {"atom": "Al178", "bonds_angstrom": {"O271": 1.722, "O264": 1.768, "O101": 1.786, "O262": 1.798}, "bond_angles_degrees": [97.4, 98.5, 101.1, 112.8, 118.0, 124.2], "iao_charge": 1.29, "iao_charge_in_the_clean_stack": 1.33}, {"atom": "Al184", "bonds_angstrom": {"O221": 1.786, "O137": 1.859, "O250": 1.877, "O61": 1.889, "O211": 1.893}, "iao_charge": 1.31, "iao_charge_in_the_clean_stack": 1.3}, {"atom": "O200", "bonds_angstrom": {"Al186": 1.813, "Al190": 1.868, "Al188": 1.874, "Al167": 2.152}, "bond_angles_degrees": [86.3, 89.3, 90.3, 94.9, 124.3, 140.7], "iao_charge": -0.89, "iao_charge_in_the_clean_stack": -0.88}], "new_bonds_angstrom": {"In12–O271": 2.06, "In25–O264": 2.45, "Zn44–O271": 1.94, "O122–Al146": 1.88, "Al167–O200": 2.15, "Al178–O271": 1.72}, "broken_bonds_angstrom": {"Zn44–O264": 2.58, "O122–Al178": 3.59, "Al184–O200": 2.61}, "largest_move_of_a_host_atom_angstrom": {"within 5 Å": 1.03, "beyond": 0.96}, "localised_orbitals": [{"eV": 0.46, "spin": "both", "filling": 1.0, "share_on_the_near_atoms": 0.72, "largest_shares": {"O271": 0.25, "O138": 0.23, "O84": 0.09, "Zn44": 0.07}}, {"eV": 0.53, "spin": "both", "filling": 1.0, "share_on_the_near_atoms": 0.61, "largest_shares": {"O264": 0.23, "O271": 0.21, "O122": 0.19, "O229": 0.04}}, {"eV": 0.95, "spin": "both", "filling": 1.0, "share_on_the_near_atoms": 0.88, "largest_shares": {"O271": 0.35, "O259": 0.28, "O264": 0.07, "Zn44": 0.06}}], "included_correction_for_periodic_images_eV": 0.29, "near_atoms_angstrom": {"O83": [-0.19, 0.02, -0.06], "Al168": [0.2, -0.44, 1.62], "Ga8": [-0.65, 1.48, -1.07], "In12": [1.15, -1.45, -0.85], "O259": [1.28, -1.79, 1.35], "O61": [0.64, 1.16, 2.26], "O119": [-0.72, -2.56, -0.88], "O253": [0.65, 1.43, -2.35], "O271": [2.83, -0.44, -0.2], "O133": [-1.22, -1.16, 2.41], "O204": [-0.47, 2.98, 0.0], "Al172": [-0.22, 2.61, 1.73], "O117": [-2.46, 1.41, -1.39], "O225": [-3.0, -1.1, 0.14], "Ga7": [-2.42, -2.06, -1.32], "O229": [-2.01, 2.08, 1.88], "In25": [-3.46, 0.96, 0.55], "Al146": [-2.91, -1.65, 1.89], "O74": [2.22, -1.54, -2.77], "O250": [1.09, -0.65, 3.79], "Al178": [3.88, -0.14, 1.12], "O101": [3.8, 1.64, 1.24], "Zn44": [3.91, -0.57, -1.8], "Al186": [-0.64, -1.37, 4.1], "Al184": [1.2, 1.21, 4.06], "O122": [-3.78, -0.07, 2.44], "O193": [4.11, 1.32, -2.0], "O262": [3.87, -1.08, 2.65], "O221": [0.0, 2.49, 4.35], "O137": [2.82, 2.07, 3.8], "O200": [-0.9, 0.09, 5.13], "O264": [5.42, -0.24, 0.26], "Al188": [-1.58, 1.84, 5.03], "O138": [4.77, -2.31, -1.83], "In14": [-5.19, -2.3, -0.06], "Al183": [-4.39, 1.03, 3.66], "O211": [2.0, 0.94, 5.75], "Al167": [-2.86, -0.61, 5.66], "Al190": [-0.55, 0.16, 6.97]}}, "higher_forms_without_the_electronic_search": {"r²SCAN": [{"eV_higher": 0.34, "net_spin_moment_mu_B": 0, "new_bonds_angstrom": {"In12–O271": 2.18, "O122–Al146": 1.95, "Al168–O271": 1.93, "Al169–O259": 1.9, "Al170–O222": 2.21, "Al178–O271": 1.71}, "broken_bonds_angstrom": {"O97–Al187": 2.53, "O122–Al178": 3.59, "Al165–O222": 2.76}}, {"eV_higher": 1.42, "net_spin_moment_mu_B": 0, "new_bonds_angstrom": {"In31–O106": 2.32, "Al164–O271": 1.96, "Al168–O271": 1.76, "Al170–O222": 2.21, "Al178–O271": 1.84}, "broken_bonds_angstrom": {"In31–O206": 2.68, "O97–Al187": 2.53, "O133–Al168": 2.85, "Al165–O222": 2.76}}]}}], "to_add_to_HSE06's_formation_energies_eV": {"with O from amorphous Al₂O₃ that is in equilibrium with the element Al": 5.0}, "agreement_of_the_functionals": {"formation_energies_of_one_sign": "3 of 5"}, "run_times": ["r²SCAN relaxation in our DFT code, 21 runs (270 to 271 atoms): 64 to 1,808 s each on 16 vCPUs (AMD EPYC, AMD EPYC 9755, Intel Xeon, Intel Xeon 6975P-C, Intel Xeon Platinum 8375C).", "search of the defect's forms with the learned potential PET-MAD, 2 runs (271 atoms): 360 to 387 s each on 16 vCPUs (AMD EPYC, Intel Xeon).", "r²SCAN single point with a search for lower states in our DFT code (270 atoms): 129 s on 16 vCPUs (AMD EPYC).", "r²SCAN rough single points on the proposed forms in our DFT code, 6 runs (271 atoms): 76 to 311 s each on 16 vCPUs (AMD EPYC, AMD EPYC 9755, Intel Xeon 6975P-C, Intel Xeon Platinum 8488C).", "r²SCAN relaxation in our DFT code, 17 runs (270 to 271 atoms): 15 to 38 s each on one H100.", "relaxations with a learned potential, and not DFT, 10 runs (271 atoms): 10 to 27 s each on one shared H100.", "r²SCAN single point with a search for lower states in our DFT code, 5 runs (271 atoms): 12 to 20 s each on one H100.", "HSE06 relaxation in our DFT code, 2 runs (270 to 540 atoms): 25 to 32 s each on one H200.", "HSE06 single point with a search for lower states in our DFT code (270 atoms): 598 s on 32 vCPUs (AMD EPYC).", "HSE06 relaxation in our DFT code, 12 runs (271 to 541 atoms): 18 to 120 s each on one H100.", "HSE06 single point with a search for lower states in our DFT code, 7 runs (271 atoms): 37 to 100 s each on one H100.", "HISS single point with a search for lower states in our DFT code, 5 runs (271 atoms): 51 to 67 s each on one H100.", "HISS single point with a search for lower states in our DFT code (270 atoms): 909 s on 32 vCPUs (Intel Xeon).", "TASK single point with a search for lower states in our DFT code, 5 runs (271 atoms): 13 to 23 s each on one H100.", "TASK single point with a search for lower states in our DFT code (270 atoms): 136 s on 16 vCPUs (AMD EPYC)."]}